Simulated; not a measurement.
{"formula": "Fe3O2F4", "space_group": "P1", "property": "Bader charges", "method": {"name": "r²SCAN+U (U = 2.5 eV on Fe), with Bader's analysis of the density", "program": "our DFT code", "known_error": "In our tests on over 100 crystals, our DFT code's and VASP's mean charges of an element differed by 0.01 e in the median, and by about 0.3 e at most, in perchlorates, where our DFT code's match a calculation with all the electrons."}, "notes": ["Sites are numbered by element in the order of the structure's list, and are given only where an element's atoms differ by 0.05 e or more.", "A Bader charge is not an oxidation state: in a salt it's usually smaller, and in an alloy it also counts how the atoms share the space.", "Our own script averages the atoms' charges, and gives any maximum of the density on a bond between two like atoms of a non-metal or metalloid to those atoms.", "The remaining notes are on the crystal's structure and ground state.", "In our tests on five chlorides and bromides, the gap in r²SCAN with a U was up to 1.5 eV too narrow. We have tested no fluoride, whose gap may be several eV too narrow.", "r²SCAN+U can choose the wrong magnetic order, or give one to a crystal that really has none."], "caution": "The crystal's structure or ground state is in some doubt; see the notes after the results.", "values": {"mean_charges_e": {"Fe": 1.86, "O": -1.21, "F": -0.79}, "charges_of_unlike_sites_e": {"Fe1": 1.61, "Fe2": 2.02, "Fe3": 1.57, "Fe4": 1.99, "Fe5": 1.98, "Fe6": 1.98}, "mean_basin_volumes_Å3": {"Fe": 8.3, "O": 13.7, "F": 12.5}}, "structure": {"cell": {"a": 5.638, "b": 5.626, "c": 7.243, "alpha": 72.81, "beta": 72.43, "gamma": 73.74}, "sites": [["Fe", "1a", 0, 0, 0], ["Fe", "1a", 0.0183, 0.0233, 0.4965], ["Fe", "1a", 0.341, 0.3387, 0.6592], ["Fe", "1a", 0.3784, 0.3148, 0.1621], ["Fe", "1a", 0.6582, 0.6559, 0.8054], ["Fe", "1a", 0.6929, 0.7106, 0.3315], ["O", "1a", 0.2404, 0.2366, 0.4588], ["O", "1a", 0.4398, 0.436, 0.8647], ["O", "1a", 0.641, 0.0308, 0.1618], ["O", "1a", 0.7904, 0.7865, 0.5284], ["F", "1a", 0.047, 0.6166, 0.1655], ["F", "1a", 0.1157, 0.1008, 0.1957], ["F", "1a", 0.3227, 0.7222, 0.4798], ["F", "1a", 0.3793, 0.959, 0.8396], ["F", "1a", 0.5843, 0.5753, 0.1263], ["F", "1a", 0.7239, 0.3244, 0.4756], ["F", "1a", 0.909, 0.9007, 0.7909], ["F", "1a", 0.9615, 0.3799, 0.8373]], "relaxed_in": "r²SCAN+U (U = 2.5 eV on Fe)", "starting_structure": "a calculated one from the Materials Project"}, "ground_state": {"method": "r²SCAN+U", "program": "our DFT code", "energy_above_hull_meV_per_atom": 54, "magnetic_order": "ferrimagnetic"}, "notes_on_the_results": {"notes": ["The remaining notes are on the crystal's structure and ground state.", "Another structure of this formula, one from the Materials Project in space group C2, lies 18 meV per atom below the crystal."]}, "run_times": {"this_property": ["Our DFT code, r²SCAN+U single point with Bader charges (18 atoms, 196 k-points, spin-polarised): 4.0 min on 16 vCPUs (Intel Xeon)."]}}